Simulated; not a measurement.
{"formula": "Sc2Zn17", "space_group": "R-3m", "property": "plasma frequency and Fermi velocity", "method": {"name": "r²SCAN", "program": "The DFT code and BoltzTraP2 26.3.1", "known_error": "In our tests on 28 metals, its plasma frequencies missed the measured ones by 13% in the median and were mostly too high, most of all in the magnets Fe and FeSn, at 1.7 and 2.6 times the measured."}, "notes": ["BoltzTraP2 interpolated the bands from 3984 irreducible k-points. The sums over the Fermi surface are at 300 K, without spin–orbit coupling. The plasma frequency is Drude's, unscreened. All electrons are taken to have one mean free path λ, which isn't calculated. Correlations that make electrons heavier are left out."], "values": {"plasma_frequency_eV": 4.2, "rms_fermi_velocity_1e5_m_per_s": 6.69, "resistivity_times_mean_free_path_1e-16_ohm_m2": 19.5, "lowest_plasma_frequency_eV": 4.16, "highest_plasma_frequency_eV": 4.27, "resistivity_times_mean_free_path_along_best_axis_1e-16_ohm_m2": 19.4, "resistivity_times_mean_free_path_along_worst_axis_1e-16_ohm_m2": 19.6}, "structure": {"cell": {"a": 8.725, "c": 12.877}, "sites": [["Sc", "6c", 0, 0, 0.332], ["Zn", "6c", 0, 0, 0.1007], ["Zn", "9d", 0.5, 0, 0.5], ["Zn", "18f", 0.302, 0, 0], ["Zn", "18h", 0.1615, 0.8385, 0.4855]], "relaxed_in": "r²SCAN", "starting_structure": "a calculated one from the Alexandria database"}, "ground_state": {"method": "r²SCAN", "program": "dft", "energy_above_hull_meV_per_atom": 0, "magnetic_order": "none"}, "notes_on_the_results": {"notes": ["The plasma frequency is 4.16 eV in the ab plane and 4.27 along c, with a root mean square of 4.20. On their own k-mesh, these sums have 0.22 states per eV and atom at the Fermi level.", "The resistivity times λ is 19.6 × 10⁻¹⁶ Ω m² in the ab plane and 19.4 along c, with a harmonic mean of 19.5."]}, "run_times": {"this_property": ["r²SCAN single point with band energies, 12 runs (19 atoms, 175 k-points): from 13 s (bands at 44 k-points) to 2.8 min (bands at 1,992 k-points) on 16 vCPUs (AMD EPYC), summing to 14 min.", "BoltzTraP2, band interpolation and Boltzmann transport, 5 runs (19 atoms, 6 bands): from 4 s (44 irreducible k-points) to 22 s (1,572 irreducible k-points) on 4 vCPUs (AMD EPYC), summing to 45 s.", "BoltzTraP2, band interpolation and Boltzmann transport (19 atoms, 6 bands, 3,984 irreducible k-points): 58 s on 32 vCPUs (Intel Xeon).", "Together these used 4.2 vCPU-hours."]}}